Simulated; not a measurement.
{"formula": "C12H10MgO5S", "space_group": "C2/c", "property": "refractive index and optical absorption", "method": {"name": "r²SCAN+rVV10 by independent particles, moved to HSE06's gap, without excitons, local fields, phonons or spin–orbit coupling", "program": "dft", "known_error": "In our tests on 54 crystals with direct gaps over 1.2 eV, it missed the refractive index measured below the gap by 3% on average, while Abbe numbers were about a quarter too high, and absorption near the edge was often only half the measured."}, "notes": ["Local fields would lower the index and the absorption most for light polarised perpendicular to its layers. In our tests on four layered semiconductors, that index less the one within the layers was 0.2 to 0.6 too high, so a large birefringence may be half the real one, and a small one many times too small or of the wrong sign.", "Coordinates of k are in the reciprocal axes of the conventional cell.", "The remaining notes are on the crystal's structure and ground state.", "The gap in r²SCAN+rVV10 is typically 20 to 30% too narrow, by our tests."], "values": {"refractive_index_at_long_wavelengths": 1.74, "electronic_permittivity": 3.02, "refractive_index_at_589_nm": 1.79, "refractive_index_at_589_nm_by_polarisation": {"along b": 1.71, "at 11° from c": 1.76, "at 35° from a": 1.9}, "birefringence_at_long_wavelengths": 0.157, "birefringence_at_589_nm": 0.188, "abbe_number": 18, "onset_of_direct_absorption_at_1_per_μm_eV": 4.28, "onset_above_band_gap_eV": 0.11, "onset_of_direct_absorption_at_10_per_μm_eV": 4.3, "direct_absorption_at_589_nm_per_μm": 0, "efficiency_of_an_ideal_solar_cell_0.5_μm_thick_by_direct_absorption_percent": 0.0}, "structure": {"cell": {"a": 12.557, "b": 18.567, "c": 5.943, "beta": 113.77}, "sites": [["Mg", "4e", 0, 0.0246, 0.25], ["H", "8f", 0.0173, 0.1642, 0.1398], ["H", "8f", 0.0685, 0.3651, 0.4327], ["H", "8f", 0.1364, 0.1075, 0.7157], ["H", "8f", 0.1946, 0.3123, 0.1996], ["H", "8f", 0.2361, 0.4464, 0.5176], ["C", "8f", 0.1206, 0.335, 0.8118], ["C", "8f", 0.1325, 0.3721, 0.6192], ["C", "8f", 0.1893, 0.0739, 0.0919], ["C", "8f", 0.2024, 0.1124, 0.9011], ["C", "8f", 0.2033, 0.3427, 0.0522], ["C", "8f", 0.2264, 0.4174, 0.6665], ["O", "4e", 0, 0.1319, 0.25], ["O", "8f", 0.0213, 0.2396, 0.9747], ["O", "8f", 0.0985, 0.0308, 0.0469], ["S", "4e", 0, 0.721, 0.25]], "relaxed_in": "r²SCAN+rVV10", "starting_structure": "a measured one from the Crystallography Open Database"}, "ground_state": {"method": "r²SCAN+rVV10", "program": "dft", "energy_above_hull_meV_per_atom": 212, "magnetic_order": "none"}, "notes_on_the_results": {"notes": ["Every transition is moved up by 0.73 eV, which makes the least direct gap 4.28 eV, as in HSE06. The band gap in HSE06 is 4.18 eV, and without phonons nothing is absorbed between the two.", "The transition across r²SCAN+rVV10's least direct gap, at a point near k = (0.22, 0.43, −0.33), is weak: its Kane energy 2|p|²/m is 0.79 eV, as a mean over polarisations. The first transition at that point whose mean Kane energy is 1 eV or more lies 0.24 eV higher. But absorption is strong just above that gap, so the transition across the least direct gap doesn't describe the edge.", "Some polarisation reaches 1 per μm at 4.28 eV, and at 4.42 eV all of them do, a spread of 0.13 eV. The first polarisation lies nearly perpendicular to the bc plane and the last at 12° from c, 85° apart.", "Up to 11 eV, the mean ε₂, smoothed, has 5 peaks, of which the lowest in energy and the most prominent are 4.6 at 4.5 eV, 2.8 at 5.3 eV, 3.9 at 6.0 eV and 2.7 at 6.4 eV.", "The onsets share the error of HSE06's gap. In our tests on crystals other than halides to which it gave 4 to 6 eV, HSE06 missed 14 measured band gaps by 0.4 eV on average, nearly always too narrow, and 28 edges of absorption by as much, either way."]}, "run_times": {"this_property": ["HSE06 single point with band energies (58 atoms, 10 k-points, bands at 9 k-points): 56 s on 16 vCPUs (AMD EPYC).", "r²SCAN+rVV10 single point with independent-particle optics, 2 runs (58 atoms, 45 k-points): 41 s (1 k-point for the optics, 91 empty bands) and 7.4 min (148 empty bands) on 16 vCPUs (AMD EPYC).", "Together these used 2.4 vCPU-hours."]}}